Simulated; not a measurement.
{"formula": "Y3Pd2Ag3", "space_group": "P-62m", "property": "Bader charges", "method": {"name": "r²SCAN, with Bader's analysis of the density", "program": "our DFT code", "known_error": "In our tests on over 100 crystals, our DFT code's and VASP's mean charges of an element differed by 0.01 e in the median, and by about 0.3 e at most, in perchlorates, where our DFT code's match a calculation with all the electrons."}, "notes": ["A Bader charge is not an oxidation state: in a salt it's usually smaller, and in an alloy it also counts how the atoms share the space.", "Our own script averages the atoms' charges, and gives any maximum of the density on a bond between two like atoms of a non-metal or metalloid to those atoms.", "Electrons between the atoms, as in an electride, count as an atom's unless the density has a maximum there."], "structure": {"cell": {"a": 7.384, "c": 3.688}, "sites": [["Y", "3f", 0.4067, 0, 0], ["Pd", "2d", "1/3", "2/3", 0.5], ["Ag", "3g", 0.7722, 0, 0.5]], "relaxed_in": "r²SCAN", "starting_structure": "a calculated one from the Alexandria database"}, "values": {"mean_charges_e": {"Y": 1.71, "Pd": -1.47, "Ag": -0.73}, "mean_basin_volumes_Å3": {"Y": 15.7, "Pd": 25.1, "Ag": 25.6}}, "ground_state": {"method": "r²SCAN", "program": "our DFT code", "energy_above_hull_meV_per_atom": 11, "magnetic_order": "none"}, "run_times": {"this_property": ["Our DFT code, r²SCAN single point with Bader charges (8 atoms, 686 k-points): 27 s on 4 vCPUs (AMD EPYC)."]}}